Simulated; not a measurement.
{"formula": "C9H12LiNO3", "space_group": "P-1", "property": "spin–orbit splittings at the band edges", "method": {"name": "r²SCAN with spin–orbit coupling", "program": "dft", "known_error": "In our tests on 11 semiconductors with no atom heavier than tellurium, r²SCAN's split-off energies were typically 5% under the measured ones (in Carrier and Wei, arXiv:cond-mat/0403409), while its gaps are usually too narrow, and its spin splittings have had only one test against measurement (Sakano et al., arXiv:1205.3005)."}, "notes": ["The bands, and so the gap, were made self-consistent with spin–orbit coupling, with no atom moved.", "The crystal has an inversion, which with time reversal keeps every level twofold, so no band's spins are split.", "Coordinates of k are in the reciprocal axes of the conventional cell.", "The remaining notes are on the crystal's structure and ground state.", "The gap in r²SCAN+rVV10 is typically 20 to 30% too narrow, by our tests."], "structure": {"cell": {"a": 5.518, "b": 7.151, "c": 12.088, "alpha": 79.14, "beta": 85.66, "gamma": 71.9}, "sites": [["Li", "2i", 0.165, 0.0308, 0.073], ["C", "2i", 0.017, 0.7472, 0.4283], ["C", "2i", 0.0268, 0.7861, 0.313], ["C", "2i", 0.0078, 0.695, 0.7513], ["C", "2i", 0.2257, 0.5936, 0.9161], ["C", "2i", 0.2437, 0.2219, 0.538], ["C", "2i", 0.2915, 0.1122, 0.8402], ["C", "2i", 0.2872, 0.6655, 0.7142], ["C", "2i", 0.3842, 0.1665, 0.6338], ["C", "2i", 0.4315, 0.6089, 0.8263], ["O", "2i", -0.0075, 0.7256, 0.866], ["O", "2i", 0.118, 0.0938, 0.9114], ["O", "2i", 0.4828, 0.9065, 0.1413], ["N", "2i", 0.219, 0.1618, 0.7253], ["H", "2i", 0.1263, 0.1747, 0.2969], ["H", "2i", 0.0482, 0.4381, 0.2517], ["H", "2i", 0.211, 0.4415, 0.9373], ["H", "2i", 0.1788, 0.6993, 0.4829], ["H", "2i", 0.1849, 0.7797, 0.2544], ["H", "2i", 0.248, 0.6435, 0.9935], ["H", "2i", 0.3195, 0.2385, 0.4531], ["H", "2i", 0.3525, 0.5478, 0.6632], ["H", "2i", 0.3106, 0.8029, 0.6643], ["H", "2i", 0.414, 0.8742, 0.3541], ["H", "2i", 0.4853, 0.2761, 0.1628], ["H", "2i", 0.4152, 0.5317, 0.1687]], "relaxed_in": "r²SCAN+rVV10", "starting_structure": "a measured one from the Crystallography Open Database"}, "values": {"r²SCAN_gap_without_the_coupling_eV": 3.94, "r²SCAN_gap_with_the_coupling_eV": 3.94, "valence_top_at": "near k = (−0.33, 0.08, 0.5)", "conduction_bottom_at": "near k = (0.08, −0.21, 0.17)", "valence_spin_splitting_meV": 0, "valence_spin_splitting_coefficient_α_eV_Å": 0, "conduction_spin_splitting_meV": 0, "conduction_spin_splitting_coefficient_α_eV_Å": 0}, "ground_state": {"method": "r²SCAN+rVV10", "program": "dft", "energy_above_hull_meV_per_atom": 161, "magnetic_order": "none"}, "notes_on_the_results": {"notes": ["Without the coupling, neither edge is a threefold level that lies clear of the other bands, so no split-off energy is given.", "The remaining notes are on the crystal's structure and ground state.", "Its volume ends 8% smaller and its cell's b ends 6% shorter than in the measured structure from which it began. The calculation leaves out thermal and zero-point expansion."]}, "run_times": {"this_property": ["r²SCAN single point, 2 runs (52 atoms): 9 s (24 k-points) and 16 s (105 k-points) on 16 vCPUs (AMD EPYC).", "r²SCAN single point with band energies, 3 runs (52 atoms, 24 k-points): from 8 s (bands at 15 k-points) to 25 s (bands at 108 k-points) on 16 vCPUs (AMD EPYC), summing to 51 s.", "r²SCAN+SOC single point with band energies (52 atoms, 24 k-points, with a search for the band edges over many further k-points): 22 s on 16 vCPUs (AMD EPYC).", "Together these used 26 vCPU-minutes."]}}